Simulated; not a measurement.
{"formula": "Hf4PdZn3", "space_group": "P4/mmm", "property": "relaxed structure and formation energy", "method": {"name": "r²SCAN", "program": "dft", "known_error": "On alloys and other crystals with few anions or none in our tests, it missed measured formation enthalpies by 0.05 eV per atom and volumes by 1.5% on average. Its competing phases and elements may have used any of our builds. Put on one zero, their energies agreed within 0.13 meV per atom in nine of ten, but about one magnetic run in fifty ended in another state."}, "notes": ["A learned potential took the relaxation's first steps, and DFT finished it. No distortion of lower symmetry was looked for, except any that an order of spins or orbitals brings, so the crystal may be unstable against one.", "The values with spin–orbit coupling rest on a further run, with no atom moved and the spins started along c. All the others leave it out.", "The hull is built from a list of measured and predicted phases of these elements, in the same method. Most of those were relaxed by a learned potential and then loosely by DFT, which in a few left the potential's cell as it was.", "In our tests the cohesive energies of 22 transition metals missed by 0.4 eV per atom on average, and a compound carries its elements' errors in proportion.", "The states at the Fermi level are averaged over about 0.1 eV.", "A label such as Hf1 counts that element's sites, in the structure's order.", "The formation energy is relative to hcp Hf, fcc Pd (ferromagnetic in r²SCAN, unlike the real metal; the moments lower that metal by about 10 meV per Pd atom) and hcp Zn.", "Our list of phases has no other structure of this formula, so none was compared."], "caution": "Some of these results are doubtful; see the notes after them.", "structure": {"cell": {"a": 3.299, "c": 13.059}, "sites": [["Hf", "2g", 0, 0, 0.1261], ["Hf", "2g", 0, 0, 0.3758], ["Pd", "1c", 0.5, 0.5, 0], ["Zn", "1d", 0.5, 0.5, 0.5], ["Zn", "2h", 0.5, 0.5, 0.252]], "relaxed_in": "r²SCAN", "before_relaxation": {"source": "a calculated one from the Alexandria database", "space_group": "P4/mmm", "cell": {"a": 3.321, "c": 13.129}, "sites": [["Hf", "2g", 0, 0, 0.1251], ["Hf", "2g", 0, 0, 0.3751], ["Pd", "1c", 0.5, 0.5, 0], ["Zn", "1d", 0.5, 0.5, 0.5], ["Zn", "2h", 0.5, 0.5, 0.2515]]}}, "values": {"formation_energy_eV_per_atom": -0.314, "energy_above_hull_meV_per_atom": 50, "cohesive_energy_eV_per_atom": 4.56, "band_gap_eV": 0.0, "states_at_fermi_level_per_eV_per_atom": 0.51, "unenhanced_sommerfeld_coefficient_mJ_per_K2_per_mol_of_atoms": 1.21, "density_g_per_cm3": 11.87, "volume_Å3_per_atom": 17.77, "magnetic_order": "ferromagnetic", "kind_of_order_is_decided_in_this_method": false, "net_moment_μB_per_formula_unit": 0.63, "formation_energy_with_spin_orbit_eV_per_atom": -0.316, "band_gap_with_spin_orbit_eV": 0.0, "states_at_fermi_level_with_spin_orbit_per_eV_per_atom": 0.53, "dimensions_of_bonding": 3, "is_polar": false, "nearest_neighbours_Å": {"Hf–Zn": 2.84, "Hf–Pd": 2.86}, "neighbours": {"Hf1": "4 Zn at 2.85 Å, 4 Pd at 2.86 Å and 6 Hf (1 at 3.26, 1 at 3.29 and 4 at 3.30 Å)", "Hf2": "8 Zn at 2.84 Å and 6 Hf (1 at 3.24, 1 at 3.26 and 4 at 3.30 Å)", "Pd": "8 Hf at 2.86 Å, 2 Zn at 3.29 Å and 4 Pd at 3.30 Å", "Zn1": "8 Hf at 2.84 Å and 6 Zn (2 at 3.24 and 4 at 3.30 Å)", "Zn2": "8 Hf (4 at 2.84 and 4 at 2.85 Å), 5 Zn (1 at 3.24 and 4 at 3.30 Å) and 1 Pd at 3.29 Å"}, "lowest_mixture_of_other_formulas": [{"formula": "HfZn2", "space_group": "Fd-3m", "share_of_atoms": 0.5, "formation_energy_eV_per_atom": -0.288, "structure_is_from": "the Materials Project"}, {"formula": "Hf8Pd3Zn", "space_group": "P4/mmm", "share_of_atoms": 0.5, "formation_energy_eV_per_atom": -0.441, "structure_is_by_analogy": true}], "energy_above_that_mixture_meV_per_atom": 50}, "notes_on_the_results": {"notes": ["The magnetic order is undecided, since the lowest states are too close to rank with confidence. DFT often gives a metal weak moments that the real one lacks, so this one's may not be real."]}, "run_times": {"relaxation_and_ground_state": ["The learned potential PET-MAD, first guess at the structure, which DFT may not use (8 atoms): 10 s on 4 vCPUs (Intel Xeon).", "r²SCAN single point, 11 runs: from 11 s (8 atoms, 256 k-points, light settings) to 93 s (16 atoms, 128 k-points, spin-polarised, light settings) on 4 vCPUs (AMD EPYC), summing to 8.2 min.", "r²SCAN single point, 5 runs (16 atoms, spin-polarised): from 17 s (338 k-points) to 51 s (128 k-points, light settings) on 16 vCPUs (AMD EPYC), summing to 2.4 min.", "r²SCAN relaxation, 3 runs (spin-polarised): from 13 s (8 atoms, 256 k-points, 5 steps) to 37 s (16 atoms, 338 k-points, 4 steps) on 16 vCPUs (AMD EPYC), summing to 73 s.", "r²SCAN single point with band energies (8 atoms, 676 k-points, bands at 169 k-points, spin-polarised): 24 s on 16 vCPUs (AMD EPYC).", "r²SCAN single point with density of states (8 atoms, 243 k-points, 1,944-point k-mesh for the density of states, spin-polarised): 13 s on 16 vCPUs (AMD EPYC).", "r²SCAN+SOC single point with density of states (8 atoms, 243 k-points, 1,944-point k-mesh for the density of states): 50 s on 16 vCPUs (AMD EPYC).", "Together these used 1.9 vCPU-hours."]}}